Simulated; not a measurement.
{"formula": "Ga7AlSb8", "space_group": "F-43m", "property": "point defect", "of": {"defect": "Sb on Ga's site", "site": ["Ga", "4a", 0, 0, 0]}, "method": {"name": "r²SCAN+rVV10 supercell at one k-point, searched from several starting structures in PBEsol, corrected for its size, and set against HSE06's band edges, with the energies of the states that are stable or nearly so from a larger supercell of 128 atoms", "program": "VASP 6.6.1, with our DFT code for the band edges and the permittivity, and pydefect 0.10.1 for the correction", "known_error": "This sort of defect wasn't checked systematically, but donors' levels deeper than 0.1 eV were 0.4 eV from measured ones on average, and anion vacancies' 0.6 eV; formation energies were 0.5 eV off for Schottky and Frenkel pairs, nearly all in halides, and a like calculation of neutral oxygen vacancies was 0.8 eV off; those tests had no larger supercell."}, "notes": ["Only the nearest neighbours are listed, so longer bonds may be left out. An element's sites are numbered in the order in which the structure lists them.", "The remaining notes are on the crystal's structure and ground state.", "Without spin–orbit coupling, a narrow gap in r²SCAN+rVV10 of a compound of Sb, Te, Hg or Tl can be too wide as well as too narrow.", "With spin–orbit coupling a gap in r²SCAN+rVV10 is usually too narrow, so it needn't be nearer the real one than the gap without."], "caution": "Some of these results are doubtful; see the notes after them.", "values": {"host_band_gap_eV": 0.93, "stable_charges": [2, 1, 0], "further_charges_may_be_stable": true, "transition_levels": [{"charges": "+2/+1", "above_valence_band_eV": 0.29, "below_conduction_band_eV": 0.64}, {"charges": "+1/0", "above_valence_band_eV": 0.66, "below_conduction_band_eV": 0.26}], "formation_energy_with_fermi_level_at_valence_band_top_eV": {"+2": 0.77, "+1": 1.06, "0": 1.72}, "formation_energy_with_fermi_level_in_mid_gap_eV": 1.52, "growth_for_these_energies": {"favours_the_defect": "most", "chemical_potentials_from_elements_at_0_K_eV": {"Sb": 0.0, "Ga": -0.41}, "in_equilibrium_with": ["elemental Sb", "solid GaSb from the Materials Project"]}, "opposite_growth": {"chemical_potentials_from_elements_at_0_K_eV": {"Sb": -0.41, "Ga": 0.0}, "in_equilibrium_with": ["elemental Ga", "solid GaSb from the Materials Project"], "adds_to_formation_energy_eV": 0.83}, "unpaired_electrons": {"+2": 0, "+1": 1, "0": 0}, "capture_of_a_carrier": {"charge_before": 2, "captures": "electron", "zero_phonon_line_eV": 0.64, "relaxation_energy_eV": 0.11, "mean_phonon_energy_meV": 17, "huang_rhys_factor": 6.6, "classical_barrier_to_nonradiative_capture_eV": 0.63, "emission_peak_if_radiative_eV": 0.53, "emission_width_at_300_K_eV": 0.18}}, "structure": {"cell": {"a": 12.222}, "sites": [["Ga", "4a", 0, 0, 0], ["Ga", "24g", 0.0002, 0.25, 0.25], ["Al", "4b", 0.5, 0.5, 0.5], ["Sb", "16e", 0.3746, 0.3746, 0.3746], ["Sb", "16e", 0.875, 0.875, 0.875]], "relaxed_in": "r²SCAN+rVV10", "starting_structure": "an ordered model of a disordered alloy, made by putting other elements into a structure from the Materials Project or the Crystallography Open Database and relaxing it with the learned potential PET-OMat"}, "ground_state": {"method": "r²SCAN+rVV10", "program": "our DFT code", "energy_above_hull_meV_per_atom": 1, "magnetic_order": "none"}, "notes_on_the_results": {"notes": ["Charges from +2 to 0 were calculated, in a supercell of 64 atoms whose images lie 12.2 Å apart. There, at one mean-value k-point, away from Γ, VASP relaxed 22 defect structures with PBEsol, and then, with r²SCAN+rVV10, the best at each charge that the defect held. A relaxation stops, often at its first step in the second functional, once it is predicted to gain under 4 meV more in the first or 8 meV in the second, and that gain is counted. One that runs out of steps may have up to 50 meV left. The size correction (after Kumagai and Oba) uses a static permittivity of 15.6. Each of two sites of Ga had its own search through the charges. The numbers here are for the site Ga1, on which the defect costs least in r²SCAN+rVV10, to within 0.05 eV, at a charge of 0.", "Aligned by the mean electrostatic potential, HSE06's valence-band top lies 0.15 eV below r²SCAN+rVV10's, and its conduction-band bottom 0.22 eV above r²SCAN+rVV10's, whose gap is 0.56 eV with the supercell's settings. These values leave out spin–orbit coupling, which narrows the ground state's gap by 0.21 eV. Unless it is said below, a deep level stays put while those edges move, so its depth changes by that edge's shift.", "With r²SCAN+rVV10, VASP also relaxed the states that are stable or nearly so in a larger supercell, of 128 atoms whose images lie 17.3 Å apart, and corrected them likewise. That changed their energies by +0.02 eV at +2, +0.07 eV at +1 and +0.26 eV at 0. The results include those changes, while the structures, the relaxation that follows a capture and any other state's energy are the first cell's. Counting from the valence-band top, the first cell alone gave (+2/+1) at 0.24 eV; (+1/0) at 0.48 eV. A still larger cell might move (+1/0) by up to as much again, either way.", "At a charge of +2, it has 4 Sb at 2.84 Å, where Ga had 4 Sb at 2.65 Å. At a charge of +1, with one unpaired electron and 61% of the atoms' spin on four Sb, it has 4 Sb at 2.87 Å, where Ga had 4 Sb at 2.65 Å. At a charge of 0, it has 4 Sb at 2.90 Å, where Ga had 4 Sb at 2.65 Å, and lies 0.3 Å off the site.", "These energies put the crystal 1 meV per atom above its competing phases of other formulas, which is within the functional's error, so it is taken as level with them, which narrows the chemical potentials' range or fixes them.", "At a charge of +2 the defect can capture an electron from the conduction-band bottom, which frees 0.64 eV. The atoms then move, by 2.6 amu^½ Å in mass-weighted distance, and give 0.11 eV to phonons, so the emission peaks at 0.53 eV. By the forces that set off that motion, the phonons' mean energy is 17 meV, and so the Huang–Rhys factor is 6.6. That makes the band 0.10 eV wide at half its height in the cold, and 0.18 eV at 300 K. The two states' parabolas cross 0.63 eV up, which is the classical barrier to capture without light. Any error in HSE06's gap passes into these energies. Stiff modes rule the phonons' mean energy, so the Huang–Rhys factor is a lower bound. In our tests in GaN, this method's emission peaks were 0.15 to 0.9 eV too low.", "No run was made at a negative charge, since the search stops where PBEsol shows no level of the defect's own for more electrons, so such a state isn't ruled out. That near the valence-band top, and at so high a charge, (+2/+1) may not lie in the gap at all, given the error of the correction for the cell's size.", "The levels on the other site are only for information, and are from r²SCAN+rVV10's energies in the first supercell, counted from HSE06's valence-band top. On Ga2 it costs 0.01 eV more in mid-gap, and has (+2/+1) at 0.23 eV; (+1/0) at 0.48 eV."]}, "run_times": {"this_property": ["Our DFT code, r²SCAN single point, 2 runs (16 atoms): 11 s (3×3×3 k-mesh) and 19 s (5×5×5 k-mesh) on 4 vCPUs (AMD EPYC).", "Our DFT code, r²SCAN single point with band energies (16 atoms, 4×4×4 k-mesh, bands at 32 k-points): 13 s on 16 vCPUs (AMD EPYC).", "Our DFT code, r²SCAN single point with band energies, 3 runs (16 atoms, 4×4×4 k-mesh): from 15 s (bands at 4 k-points) to 25 s (bands at 11 k-points) on 4 vCPUs (AMD EPYC), summing to 61 s.", "Our DFT code, HSE06 single point with band energies (16 atoms, 4×4×4 k-mesh, bands at 1 k-point): 1.8 min on 16 vCPUs (AMD EPYC).", "Our DFT code, r²SCAN DFPT Γ-point phonons, permittivity and Born charges with their ground state (16 atoms, 5×5×5 k-mesh, further k-points of its own for the field's response): 2.7 min on 16 vCPUs (AMD EPYC).", "pydefect, finite-size charge corrections, 20 runs: 2 to 4 s each on 4 vCPUs, summing to 53 s.", "Its runs, timed or not, include those on the perfect crystal, and any on an element, but not those behind its hull of competing phases."]}}